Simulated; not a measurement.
{"formula": "SrMnAl4", "space_group": "Pmma", "property": "Bader charges", "method": {"name": "r²SCAN, with Bader's analysis of the density", "program": "our DFT code", "known_error": "In our tests on over 100 crystals, our DFT code's and VASP's mean charges of an element differed by 0.01 e in the median, and by about 0.3 e at most, in perchlorates, where our DFT code's match a calculation with all the electrons."}, "notes": ["Sites are numbered by element in the order of the structure's list, and are given only where an element's atoms differ by 0.05 e or more.", "A Bader charge is not an oxidation state: in a salt it's usually smaller, and in an alloy it also counts how the atoms share the space.", "Our own script averages the atoms' charges, and gives any maximum of the density on a bond between two like atoms of a non-metal or metalloid to those atoms.", "Electrons between the atoms, as in an electride, count as an atom's unless the density has a maximum there.", "The remaining notes are on the crystal's structure and ground state.", "r²SCAN can give a metal moments that are too large, or that the real one lacks, and can choose the wrong order."], "structure": {"cell": {"a": 7.954, "b": 4.051, "c": 7.363}, "sites": [["Sr", "2e", 0.25, 0, 0.3924], ["Mn", "2e", 0.25, 0, 0.8142], ["Al", "2a", 0, 0, 0], ["Al", "2f", 0.25, 0.5, 0.0461], ["Al", "4j", 0.0628, 0.5, 0.7262]], "relaxed_in": "r²SCAN", "starting_structure": "a calculated one from the Alexandria database"}, "values": {"mean_charges_e": {"Sr": 1.26, "Mn": -2.7, "Al": 0.36}, "charges_of_unlike_sites_e": {"Al1": 1.02, "Al2": 0.2, "Al3": 0.1}, "mean_basin_volumes_Å3": {"Sr": 19.5, "Mn": 27.6, "Al": 17.9}}, "ground_state": {"method": "r²SCAN", "program": "our DFT code", "energy_above_hull_meV_per_atom": 75, "magnetic_order": "ferromagnetic"}, "run_times": {"this_property": ["Our DFT code, r²SCAN single point with Bader charges (12 atoms, 400 k-points, spin-polarised): 29 s on 16 vCPUs (AMD EPYC)."]}}